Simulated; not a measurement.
{"formula": "CdAl2SiO6", "space_group": "C2/c", "property": "band gap", "method": {"name": "HSE06, without phonons or spin–orbit coupling, but for the values that name the coupling", "program": "dft", "known_error": "In our tests on crystals other than halides to which it gave 4 to 6 eV, HSE06 missed 14 measured band gaps by 0.4 eV on average, nearly always too narrow, and 28 edges of absorption by as much, either way."}, "notes": ["Coordinates of k are in the reciprocal axes of the conventional cell."], "values": {"band_gap_eV": 4.45, "gap_type": "indirect, but nearly direct", "valence_top_at": "zone-boundary point k = (0, 1, 0)", "conduction_bottom_at": "Γ", "least_direct_gap_eV": 4.48, "least_direct_gap_at": "Γ", "band_gap_with_spin_orbit_eV": 4.45}, "structure": {"cell": {"a": 8.641, "b": 10.502, "c": 5.648, "beta": 115.31}, "sites": [["Cd", "4e", 0, 0.1077, 0.25], ["Al", "8f", 0.1297, 0.4214, 0.1631], ["Si", "4e", 0, 0.8116, 0.25], ["O", "8f", 0.0923, 0.2629, 0.026], ["O", "8f", 0.1215, 0.4435, 0.47], ["O", "8f", 0.1308, 0.0903, 0.6963]], "relaxed_in": "r²SCAN", "starting_structure": "a calculated one from the Alexandria database"}, "ground_state": {"method": "r²SCAN", "program": "dft", "energy_above_hull_meV_per_atom": 70, "band_gap_eV": 3.34, "magnetic_order": "none"}, "notes_on_the_results": {"notes": ["Spin–orbit coupling doesn't change the gap in r²SCAN on this structure, and so is taken not to change HSE06's."]}, "run_times": {"this_property": ["HSE06 single point with band energies (20 atoms, 24 k-points, bands at 3 k-points): 26 s on 16 vCPUs (Intel Xeon).", "r²SCAN+SOC single point with band energies (20 atoms, 36 k-points, with a search for the band edges over many further k-points): 11 s on 16 vCPUs (Intel Xeon).", "Together these used 9.9 vCPU-minutes.", "Of these, the runs added for a study of the band edges with spin–orbit coupling (methods run: r²SCAN+SOC) used 2.9 vCPU-minutes.", "A calculation may also rest on runs that weren't added for it."]}}